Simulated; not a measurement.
{"material": "amorphous SiO₂/largely crystalline HfO₂ with an oxide layer of 75% Tm and 25% In", "family": "dipole layers between amorphous silica and largely crystalline hafnia", "design": {"dopant": "Tm", "codopant": "In", "share": 25}, "added_cations_1e14_per_cm2": {"In": 1.81, "Tm": 5.44}, "method": "Learned potentials made this structure. NEP89 quenched the two films, and PET-MAD relaxed them, and then, with every mass set to 25 u, melted the middle of the stack at 5000 K, held it at 3200 K for 4.5 ps, cooled it to 1400 K in 9 ps and then to 100 K, and relaxed it. r²SCAN in our DFT code at 500 eV (PAW, Γ point, dipole correction) then relaxed it for up to 12 steps, towards 0.12 eV/Å. Atoms tagged 0 stayed where the potentials put them, and those tagged 2 moved as one body. The undoped stacks' and crystalline oxides' values were calculated beforehand in our DFT code, with the same PAW files. A threshold shift is the vacuum step of a blank, which is the same stack with a layer of HfO₂, less this stack's. The learned potential is poor for open 4f shells, so it melted Lu in place of Tm, and only the DFT relaxation tells the two apart. There Tm is trivalent, with its 4f electrons held in the core, so their levels are left out of the gap.", "check_against_measurements": "This method missed its check: for six elements, differences between mean shifts were 0.32 V off, where 0.25 was allowed and predicting no change gives 0.44. That supports a large change's direction, and not its size. The other quantities are unchecked. No measured shift was compared for In. No measured shift was compared for Tm.", "limits": "There is no silicon channel, gate metal or fixed charge, and the layer was put at the interface by hand. The potentials have no explicit long-range electrostatics. PET-MAD's energies favour large dipoles more than r²SCAN's do, so it probably exaggerates differences between layers. The slab's free faces can set its gap. The melt's height is fixed by an assumed volume for each oxide, which the added thickness mostly repeats.", "note": "This is one small glass. Its step scatters from glass to glass by 0.6 to 1.2 V, depending on the layer, so only the mean of many is a prediction. A state's shares are as our DFT code divides it among the atoms, and another division would give other shares.", "caution": "Some of these results are doubtful; see the notes after them.", "zero_of_the_shifts": "The blank only adds HfO₂ to HfO₂, which should shift nothing, yet its vacuum step lies 0.26 ± 0.05 V from that of the stack with no layer, for an unknown cause. So the zero of these shifts is unsure by about that much, and those from the blank were mostly more negative than the measured ones. This layer's mean shift is negative from the blank and positive from the stack with no layer, so the calculation doesn't show which way it moves a threshold.", "threshold_shift_of_all_cells_V": {"mean": -0.171, "standard_error": 0.075, "cells": 128, "mean_from_the_stack_with_no_layer": 0.094}, "r2SCAN": {"vacuum_step_hafnia_less_silica_eV": -1.623, "slab_gap_eV": 3.897, "highest_filled_state_shares": {"Si": 0.0, "O": 0.95, "Hf": 0.05, "Tm": 0.0, "In": 0.0}, "lowest_empty_state_shares": {"Si": 0.01, "O": 0.48, "Hf": 0.33, "Tm": 0.05, "In": 0.13}, "threshold_shift_V": -0.398, "largest_force_left_eV_per_angstrom": 0.11, "dopants": {"In": {"effective_coordination_number": 4.49, "oxygen_bond_angstrom": 2.108, "share_of_its_oxygens_on_Si": 0.6, "share_of_its_oxygens_on_Hf": 0.2}, "Tm": {"effective_coordination_number": 5.48, "oxygen_bond_angstrom": 2.215, "share_of_its_oxygens_on_Si": 0.67, "share_of_its_oxygens_on_Hf": 0.38}}, "Si_O_Si_bridges": 38, "oxygens_on_one_Si": 20, "O_O_bonds": 0}, "structure_from_the_learned_potentials": {"cell_angstrom": [10.5, 10.5, 29.0], "elements": "Si O Si O Si O Si Si O O O Si O Si O O O Si O O O O Si O Si O O O O Si O O O O O O Si Si Si Si Si O O O O O Si O O O O O O O O O Si O O O Si Si O O O Si O Si O O Si Si O O Hf Hf O O Hf O Hf O O O O Hf Hf O Hf O Hf O O Hf O O O O O Hf O Hf O O O O Hf O O O O Hf O O Hf O O Hf Hf O O Hf O Hf Hf O Hf O O O Hf O O O Hf O O O O O O Hf Hf O O O Tm In In O O O Tm O Tm O Tm O O O Tm Tm O O", "tags": "01010000111111011111110110011001001011101000011110000010000101001101001012122112212112211222111221112121111122121111221112221212122122122212122211111111111111111111", "positions_angstrom": [[3.743, 9.258, 7.34], [2.248, 5.721, 11.808], [0.996, 9.025, 6.499], [3.874, 2.096, 11.262], [5.669, 6.847, 7.506], [3.729, 0.395, 7.554], [1.188, 6.043, 6.18], [9.689, 3.949, 5.948], [8.02, 7.84, 16.177], [9.537, 0.808, 13.638], [5.697, 3.512, 12.338], [8.753, 1.393, 9.465], [8.26, 9.264, 12.85], [0.91, 6.159, 11.034], [6.398, 7.084, 8.932], [7.095, 1.328, 19.467], [10.11, 6.422, 14.772], [5.68, 4.65, 11.199], [0.345, 4.944, 10.085], [8.785, 0.348, 10.785], [0.645, 9.006, 12.549], [10.347, 6.433, 12.211], [3.985, 4.706, 6.301], [4.889, 1.281, 13.56], [4.349, 2.626, 12.715], [5.349, 4.508, 5.375], [6.988, 3.467, 7.209], [9.289, 2.732, 10.175], [1.958, 10.368, 17.716], [10.188, 5.199, 8.614], [9.614, 4.097, 7.575], [7.317, 6.842, 13.899], [8.946, 6.193, 8.898], [3.477, 3.138, 6.539], [1.296, 7.445, 10.146], [4.702, 2.614, 8.621], [2.954, 0.145, 16.475], [6.644, 7.236, 12.457], [3.713, 2.994, 9.886], [4.295, 1.884, 7.236], [8.531, 0.338, 12.431], [2.595, 9.152, 6.191], [4.532, 5.652, 7.551], [8.241, 4.316, 5.243], [0.747, 9.041, 8.11], [2.155, 2.935, 9.563], [6.752, 7.046, 15.538], [7.7, 7.161, 11.205], [7.28, 1.36, 12.732], [8.18, 1.117, 6.204], [0.695, 7.567, 5.832], [9.844, 1.242, 8.214], [0.072, 10.287, 6.011], [0.232, 5.026, 5.362], [1.772, 9.986, 10.413], [2.716, 5.594, 5.776], [6.854, 4.629, 6.057], [5.634, 1.477, 6.424], [7.288, 1.22, 8.615], [5.566, 8.412, 12.586], [9.772, 1.103, 6.562], [6.482, 1.509, 14.143], [5.046, 8.304, 7.004], [3.22, 8.6, 8.733], [6.999, 4.866, 10.283], [7.57, 6.321, 9.783], [6.85, 6.189, 6.567], [1.726, 8.78, 9.357], [0.929, 5.877, 7.79], [10.278, 2.436, 5.764], [1.795, 10.039, 12.055], [7.044, 1.832, 7.119], [3.914, 6.635, 18.044], [3.07, 3.057, 21.745], [2.506, 9.994, 19.748], [1.821, 6.549, 23.331], [5.924, 4.804, 23.755], [9.226, 8.22, 20.052], [8.42, 10.031, 19.505], [0.675, 4.8, 23.757], [1.822, 3.051, 23.331], [4.29, 1.445, 20.019], [8.319, 3.051, 21.745], [6.901, 9.514, 18.405], [1.701, 1.372, 19.804], [9.733, 8.299, 22.227], [7.071, 3.052, 23.331], [5.488, 6.065, 12.04], [8.359, 2.988, 19.645], [0.677, 8.3, 23.751], [4.484, 8.303, 22.227], [5.598, 10.053, 21.941], [1.82, 2.803, 17.773], [0.613, 4.499, 17.479], [9.485, 5.974, 17.838], [0.676, 1.302, 23.754], [8.318, 6.554, 21.744], [1.384, 6.554, 16.992], [10.311, 1.364, 16.167], [2.697, 6.428, 19.612], [3.118, 4.805, 23.703], [5.57, 5.302, 18.247], [0.347, 6.548, 21.941], [4.196, 4.886, 20.078], [1.772, 8.174, 19.81], [9.725, 3.099, 18.131], [5.476, 0.316, 18.72], [9.601, 1.227, 20.019], [0.349, 3.052, 21.941], [3.068, 10.051, 21.743], [4.337, 3.603, 17.805], [9.734, 4.8, 22.228], [9.382, 4.743, 20.225], [1.504, 1.077, 12.406], [0.328, 1.343, 18.151], [6.735, 0.124, 14.974], [8.368, 1.305, 23.703], [1.82, 10.05, 23.328], [10.06, 7.371, 16.456], [9.587, 10.114, 17.882], [6.569, 6.754, 19.196], [9.734, 1.302, 22.227], [5.926, 1.302, 23.756], [7.07, 6.552, 23.33], [3.045, 3.053, 19.427], [3.118, 8.302, 23.701], [8.419, 6.402, 19.559], [3.118, 1.303, 23.696], [2.94, 6.57, 14.289], [8.365, 4.803, 23.699], [4.484, 4.803, 22.228], [4.425, 0.753, 17.011], [8.369, 8.302, 23.703], [8.318, 10.053, 21.746], [9.736, 8.006, 13.39], [5.598, 3.052, 21.942], [3.069, 6.552, 21.744], [5.927, 8.304, 23.754], [1.661, 4.802, 19.29], [0.345, 10.051, 21.941], [3.16, 9.355, 12.658], [4.486, 1.302, 22.225], [7.072, 10.052, 23.332], [5.597, 6.554, 21.94], [0.482, 3.534, 12.852], [10.25, 8.949, 15.171], [4.201, 2.79, 15.826], [0.69, 2.709, 11.003], [3.325, 7.245, 16.176], [6.271, 5.74, 16.377], [5.375, 7.901, 15.383], [2.592, 1.292, 15.412], [8.868, 10.413, 15.735], [4.32, 9.331, 19.421], [4.847, 9.62, 14.183], [6.246, 2.724, 15.143], [0.769, 2.0, 14.342], [7.076, 4.222, 18.927], [3.219, 9.276, 15.679], [3.422, 3.397, 13.778], [1.22, 5.203, 13.855], [3.593, 7.219, 12.455], [4.347, 4.455, 10.318], [0.968, 4.013, 15.593]]}, "structure_after_r2SCAN": {"cell_angstrom": [10.5, 10.5, 29.0], "elements": "Si O Si O Si O Si Si O O O Si O Si O O O Si O O O O Si O Si O O O O Si O O O O O O Si Si Si Si Si O O O O O Si O O O O O O O O O Si O O O Si Si O O O Si O Si O O Si Si O O Hf Hf O O Hf O Hf O O O O Hf Hf O Hf O Hf O O Hf O O O O O Hf O Hf O O O O Hf O O O O Hf O O Hf O O Hf Hf O O Hf O Hf Hf O Hf O O O Hf O O O Hf O O O O O O Hf Hf O O O Tm In In O O O Tm O Tm O Tm O O O Tm Tm O O", "tags": "01010000111111011111110110011001001011101000011110000010000101001101001012122112212112211222111221112121111122121111221112221212122122122212122211111111111111111111", "positions_angstrom": [[3.743, 9.258, 7.34], [2.341, 5.737, 11.678], [0.996, 9.025, 6.499], [3.838, 2.19, 11.192], [5.669, 6.847, 7.506], [3.729, 0.395, 7.554], [1.188, 6.043, 6.18], [9.689, 3.949, 5.948], [8.291, 8.051, 15.908], [9.523, 0.996, 13.511], [5.688, 3.582, 12.27], [8.746, 1.41, 9.451], [8.333, 9.372, 12.91], [0.964, 6.191, 10.998], [6.398, 7.084, 8.932], [7.296, 1.435, 19.096], [10.479, 6.65, 14.776], [5.706, 4.709, 11.132], [0.343, 4.989, 10.08], [8.768, 0.35, 10.74], [0.717, 9.107, 12.432], [10.454, 6.51, 12.198], [3.985, 4.706, 6.301], [4.86, 1.433, 13.504], [4.314, 2.742, 12.626], [5.349, 4.508, 5.375], [6.988, 3.467, 7.209], [9.268, 2.76, 10.151], [2.042, 10.384, 17.448], [10.188, 5.199, 8.614], [9.614, 4.097, 7.575], [7.466, 6.91, 13.757], [8.946, 6.193, 8.898], [3.477, 3.138, 6.539], [1.382, 7.517, 10.177], [4.702, 2.614, 8.621], [3.014, 0.194, 16.203], [6.726, 7.295, 12.357], [3.699, 3.091, 9.824], [4.295, 1.884, 7.236], [8.516, 0.425, 12.375], [2.595, 9.152, 6.191], [4.532, 5.652, 7.551], [8.241, 4.316, 5.243], [0.747, 9.041, 8.11], [2.151, 3.059, 9.47], [6.988, 7.221, 15.378], [7.785, 7.23, 11.124], [7.225, 1.421, 12.62], [8.18, 1.117, 6.204], [0.695, 7.567, 5.832], [9.844, 1.242, 8.214], [0.072, 10.287, 6.011], [0.232, 5.026, 5.362], [1.772, 10.116, 10.302], [2.716, 5.594, 5.776], [6.854, 4.629, 6.057], [5.634, 1.477, 6.424], [7.288, 1.22, 8.615], [5.657, 8.485, 12.415], [9.772, 1.103, 6.562], [6.472, 1.691, 14.052], [5.046, 8.304, 7.004], [3.22, 8.6, 8.733], [7.047, 4.882, 10.251], [7.593, 6.342, 9.76], [6.85, 6.189, 6.567], [1.734, 8.842, 9.344], [0.929, 5.877, 7.79], [10.278, 2.436, 5.764], [1.841, 10.162, 11.945], [7.044, 1.832, 7.119], [4.176, 6.748, 17.778], [3.282, 3.137, 21.429], [2.7, 10.066, 19.457], [2.034, 6.629, 23.015], [6.137, 4.884, 23.439], [9.397, 8.287, 19.748], [8.599, 10.087, 19.19], [0.887, 4.88, 23.442], [2.034, 3.132, 23.015], [4.529, 1.531, 19.725], [8.532, 3.131, 21.429], [7.103, 9.65, 18.009], [1.91, 1.436, 19.545], [9.946, 8.379, 21.911], [7.284, 3.132, 23.016], [5.559, 6.139, 11.947], [8.552, 3.074, 19.348], [0.889, 8.38, 23.435], [4.696, 8.384, 21.911], [5.811, 10.133, 21.626], [2.041, 2.857, 17.501], [0.759, 4.637, 17.306], [9.684, 6.133, 17.563], [0.889, 1.382, 23.438], [8.531, 6.635, 21.428], [1.676, 6.739, 16.989], [10.29, 1.474, 16.009], [2.875, 6.515, 19.269], [3.33, 4.885, 23.387], [5.78, 5.417, 18.007], [0.56, 6.628, 21.626], [4.399, 5.0, 19.791], [1.962, 8.26, 19.562], [9.932, 3.21, 17.884], [5.656, 0.427, 18.359], [9.791, 1.291, 19.695], [0.562, 3.132, 21.625], [3.28, 10.131, 21.427], [4.549, 3.704, 17.598], [9.946, 4.88, 21.912], [9.63, 4.822, 19.918], [1.521, 1.192, 12.302], [0.503, 1.419, 17.886], [6.75, 0.322, 14.892], [8.581, 1.385, 23.387], [2.033, 10.13, 23.012], [10.404, 7.682, 16.427], [9.842, 10.045, 17.637], [6.729, 6.892, 18.969], [9.947, 1.382, 21.911], [6.138, 1.382, 23.44], [7.282, 6.633, 23.014], [3.246, 3.13, 19.165], [3.331, 8.382, 23.386], [8.576, 6.454, 19.277], [3.33, 1.384, 23.38], [3.158, 6.738, 14.032], [8.578, 4.883, 23.384], [4.696, 4.883, 21.912], [4.451, 0.857, 16.745], [8.582, 8.382, 23.387], [8.53, 10.133, 21.43], [9.864, 8.099, 13.371], [5.81, 3.132, 21.627], [3.281, 6.632, 21.428], [6.139, 8.385, 23.438], [1.868, 4.845, 19.06], [0.558, 10.131, 21.625], [3.256, 9.513, 12.454], [4.698, 1.382, 21.91], [7.284, 10.132, 23.016], [5.81, 6.634, 21.624], [0.528, 3.689, 12.742], [10.471, 9.162, 15.02], [4.099, 2.893, 15.676], [0.696, 2.784, 10.928], [3.594, 7.34, 15.919], [6.54, 5.901, 16.194], [5.614, 8.086, 15.246], [2.566, 1.328, 15.177], [8.885, 10.455, 15.553], [4.521, 9.447, 19.085], [4.969, 9.736, 13.978], [6.199, 2.919, 15.02], [0.758, 2.133, 14.201], [7.35, 4.422, 18.688], [3.335, 9.341, 15.416], [3.368, 3.557, 13.638], [1.432, 5.303, 13.728], [3.656, 7.371, 12.129], [4.382, 4.538, 10.234], [1.178, 4.117, 15.465]]}, "notes_on_the_results": {"known_limit": "Where our DFT code holds a lanthanide's 4f shell in the core, it uses pslibrary's PAW files with an added f projector. That projector was set by agreement with VASP, so a repeat in VASP isn't wholly independent. "}, "run_times": ["melt and quench of 2 cells with the learned potential PET-MAD, 64 runs (164 atoms): 2,062 to 6,628 s each on 4 vCPUs (AMD EPYC, Intel Xeon).", "r²SCAN relaxation in our DFT code, 128 runs (164 atoms): 166 to 1,168 s each on 16 vCPUs (AMD EPYC, Intel Xeon).", "HSE06 single point in our DFT code, 4 runs (164 atoms): 522 to 1,091 s each on 16 vCPUs (AMD EPYC, Intel Xeon)."]}